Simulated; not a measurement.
{"formula": "Pu2ClF6", "space_group": "Immm", "property": "magnetic ground state among collinear orders", "method": {"name": "r²SCAN", "program": "dft", "known_error": "On compounds of Ce, Yb and the actinides in our tests, it told rightly whether a magnet has a net moment or is an antiferromagnet in 29 of 41, and gave moments to 30 of 43 that have no magnetic order."}, "notes": ["The moments are spins alone, and a site's is that within a sphere whose radius is about 0.4 of its atom's shortest bond.", "The values with spin–orbit coupling rest on a further run, with no atom moved and the spins started along c. All the others leave it out. A small change in an actinide's spin doesn't show that the coupling matters little.", "The polarisation is averaged over about 0.1 eV.", "A partly filled 5f shell has several states in r²SCAN, and a calculation can end in one that is up to 0.1 eV per atom above the lowest, with another gap and another ranking of the magnetic orders.", "The moments on plutonium are the spins alone, without the orbital moment, which opposes the spin and is usually as large or larger. The real moments on plutonium, and their order, may be quite different, or they may vanish.", "The ground state's two gaps alone don't show whether spin–orbit coupling has inverted the bands.", "r²SCAN can give a metal moments that are too large, or that the real one lacks, and can choose the wrong order."], "caution": "Some of these results are doubtful; see the notes after them.", "structure": {"cell": {"a": 4.103, "b": 7.232, "c": 9.271}, "sites": [["Pu", "4i", 0, 0, 0.2913], ["Cl", "2a", 0, 0, 0], ["F", "4h", 0, 0.167, 0.5], ["F", "8l", 0, 0.3334, 0.2184]], "relaxed_in": "r²SCAN", "starting_structure": "a calculated one from the Alexandria database"}, "values": {"magnetic_order": "ferromagnetic", "kind_of_order_is_decided_in_this_method": false, "net_moment_μB_per_formula_unit": 9.0, "magnetisation_T": 0.76, "site_moments_μB": {"Pu": 4.02}, "spin_polarisation_at_fermi_level_percent": 100, "whole_band_gap_of_the_insulating_spin_eV": 3.82, "with_spin_orbit": {"sizes_of_spin_moments_μB": {"Pu": 3.86}, "net_spin_moment_μB_per_formula_unit": 8.67}, "without_it_on_the_same_k_points": {"sizes_of_spin_moments_μB": {"Pu": 4.02}, "net_spin_moment_μB_per_formula_unit": 9.0}, "list_of_orders_from_another_structure_or_filling": [{"order": "parallel spins", "energy_meV_per_magnetic_atom": 0}, {"order": "spins opposed in all of the Pu–Pu pairs at 3.88 Å, all at 4.10 Å, half at 4.23 Å and none at 5.40 Å", "energy_meV_per_magnetic_atom": 0.0}, {"order": "spins opposed in all of the Pu–Pu pairs at 3.88 Å, none at 4.10 Å, half at 4.23 Å and none at 5.40 Å", "energy_meV_per_magnetic_atom": 0.1}, {"order": "spins opposed in none of the Pu–Pu pairs at 3.88 Å, all at 4.10 Å, half at 4.23 Å and none at 5.40 Å", "energy_meV_per_magnetic_atom": 1.8}, {"order": "spins opposed in none of the Pu–Pu pairs at 3.88 Å, none at 4.10 Å, half at 4.23 Å and all at 5.40 Å", "energy_meV_per_magnetic_atom": 4.0}]}, "ground_state": {"method": "r²SCAN", "program": "dft", "energy_above_hull_meV_per_atom": 6}, "notes_on_the_results": {"notes": ["By their coarse meshes of k-points, the list's energies can be several meV off.", "The runs in the list of orders had another structure, spin state or filling of the orbitals than the ground state, so their energies don't measure the coupling of its spins.", "The magnetic order is undecided, since the lowest states are too close to rank with confidence. One of them has opposed spins and no net moment, and the values are for another. The pairs that Cl bridges at over 140° are Pu–Cl–Pu at 5.40 Å (180°).", "This is the lowest state found from 11 collinear starts. The list's distances and energies, per Pu, are from rougher runs with fewer k-points, on the structure to which parallel spins first relaxed. With the two compared states relaxed and with the full k-points, the best other state (spins opposed in none of the pairs at 3.88 Å, none at 4.10 Å, half at 4.23 Å and none at 5.40 Å) lies 0.9 meV per Pu higher. The list leaves out further states, from +3.4 up.", "Parallel spins gain 50 meV per Pu by a distortion that changes the crystal's symmetry, to which an opposed order led, and the comparison allows for that. Much of that gain may come from another filling of the f orbitals, and not from the atoms' moves.", "A distortion to a lower symmetry shifts atoms by up to 0.09 Å, which is averaged out in the structure that is given. Before that averaging, Pu has 8 F at 2.28 to 2.54 Å.", "It is a half-metal, with its gap in the minority spin. r²SCAN puts the filled 5f levels of plutonium too high and the empty ones too low, which can close a gap, and then makes its magnetic order and spin polarisation unreliable. Such salts are usually insulators, so the real crystal may well have a gap."]}}